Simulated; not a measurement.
{"formula": "Na2CO3", "space_group": "P6_3/mmc", "property": "dielectric response", "method": {"name": "r²SCAN perturbation theory, at 0 K", "program": "dft", "known_error": "In our tests against measurements, in r²SCAN, electronic permittivities of main-group and closed-shell compounds were typically 4% too high (65 crystals)."}, "notes": ["The indices and the reflectance, at normal incidence, hold well below the gap and above the vibrations, and the polarisability is by Clausius and Mossotti's relation. A single permittivity is a mean over directions, and the single index and the reflectance follow from the mean electronic permittivity. The principal indices are listed lowest first, and the birefringence is their spread.", "Tensors have x along a and y in the plane of a and b, and a Born tensor is that of the atom at its site's listed position, with a row for each direction of the field. An element's sites are numbered in the structure's order.", "The listed frequencies are harmonic, at Γ and transverse, with each degenerate set given once, and a negative one is imaginary. Stability away from Γ wasn't calculated.", "The remaining notes are on the crystal's structure and ground state.", "A real form can lie above another if it is made at high pressure or temperature. DFT can also misrank two forms, as r²SCAN puts rutile above anatase, and hcp Co above bcc.", "The gap in r²SCAN is typically 20 to 30% too narrow, by our tests."], "structure": {"cell": {"a": 5.216, "c": 6.132}, "sites": [["Na", "2a", 0, 0, 0], ["Na", "2c", "1/3", "2/3", 0.25], ["C", "2d", "1/3", "2/3", 0.75], ["O", "6h", 0.809, 0.618, 0.25]], "relaxed_in": "r²SCAN", "starting_structure": "a calculated one from the Materials Project"}, "values": {"static_permittivity": null, "electronic_permittivity": 2.2, "ionic_permittivity": null, "refractive_index": 1.48, "principal_refractive_indices": [1.396, 1.526, 1.526], "birefringence": 0.13, "reflectance_below_the_gap": 0.038, "electronic_polarisability_Å3_per_formula_unit": 4.94, "static_permittivity_tensor": null, "electronic_permittivity_tensor": [[2.33, 0, 0], [0, 2.33, 0], [0, 0, 1.95]], "born_charges_e": [{"site": "Na1", "mean": 1.11, "tensor": [[1.13, 0, 0], [0, 1.13, 0], [0, 0, 1.06]]}, {"site": "Na2", "mean": 1.09}, {"site": "C", "mean": 1.92, "tensor": [[2.8, 0, 0], [0, 2.8, 0], [0, 0, 0.14]]}, {"site": "O", "mean": -1.37, "tensor": [[-1.08, 0, 0], [0, -2.27, 0], [0, 0, -0.77]]}], "infrared_active_frequencies_cm-1": [101, 131, 253, 256, 693, 868, 1462], "permittivity_that_each_adds": null, "other_optical_frequencies_cm-1": [-133, -107, 89, 107, 129, 132, 145, 236, 239, 295, 697, 876, 1108, 1108, 1444], "highest_polar_longitudinal_frequency_cm-1": 1575}, "measured": ["Measured on Na2CO3 (C2/m): highest zone-centre phonon 1425 cm⁻¹ (film, 80 K, infrared absorption).", "Measured on Na2CO3 (C2/m): refractive index 1.535 (powder).", "Measured on Na2CO3 (C2/m): refractive index 1.53.", "Measured on Na2CO3 (phase not stated): refractive index 1.535 (single listed value)."], "ground_state": {"method": "r²SCAN", "program": "dft", "energy_above_hull_meV_per_atom": 27, "magnetic_order": "none"}, "notes_on_the_results": {"notes": ["The static permittivity is too unsure to count as a result. A vibration at Γ is imaginary, at 133i cm⁻¹, so in r²SCAN the crystal would distort, unless zero-point motion or heat holds it. The ions' response holds only at a minimum. Moving the atoms along the vibration at 133i cm⁻¹ would lower the space group to P6_3/m. As calculated, the static permittivity would be 7.80 in the plane of a and b and 7.79 along c, with a mean of 7.80.", "The lowest optical vibration's kinetic energy is 100% O, and the highest one's 72% C and 28% O.", "The structure's symmetry forbids piezoelectricity.", "The remaining notes are on the crystal's structure and ground state.", "The crystal lies 27 meV per atom above another structure of this formula, one built by analogy with a form of K₂CO₃, in space group P2_1/c."]}, "run_times": {"this_property": ["r²SCAN DFPT Γ-point phonons, permittivity and Born charges with their ground state (12 atoms, 100 k-points, further k-points of its own for the field's response): 10 s on 16 vCPUs (AMD EPYC)."]}}